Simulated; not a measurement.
{"formula": "Mg2RhIr5B2", "space_group": "P4/mbm", "property": "altermagnetism and spin splitting", "method": {"name": "r²SCAN", "program": "dft", "known_error": "Its classing of a given order agreed with a second analysis for all 137 antiferromagnets in our tests, and r²SCAN overstated the largest splitting by 40% in the one metal that we set against photoemission (Yang et al., arXiv:2405.12575)."}, "notes": ["The remaining notes are on the crystal's structure and ground state.", "The magnetic orders were compared without spin–orbit coupling, which is strong on Rh, and can change which is lowest.", "r²SCAN can give a metal moments that are too large, or that the real one lacks, and can choose the wrong order."], "caution": "Some of these results are doubtful; see the notes after them.", "structure": {"cell": {"a": 9.536, "c": 2.904}, "sites": [["Mg", "4g", 0.1776, 0.6776, 0], ["Rh", "2a", 0, 0, 0], ["Ir", "2c", 0, 0.5, 0.5], ["Ir", "8j", 0.072, 0.2212, 0.5], ["B", "4g", 0.3766, 0.8766, 0]], "relaxed_in": "r²SCAN", "starting_structure": "a calculated one from the Alexandria database"}, "values": {"is_altermagnet": true, "largest_spin_moment_within_a_sphere_μB": 0.57, "wave_type": "g", "mean_splitting_in_the_top_1_eV_of_filled_states_eV": 0.007, "mean_splitting_in_the_bottom_1_eV_of_empty_states_eV": 0.015, "largest_splitting_in_those_filled_states_eV": 0.147, "largest_spin_polarisation_of_a_current_percent": 0, "is_clearly_below_other_sorts_of_order": false, "best_other_order_less_best_altermagnet_meV_per_magnetic_atom": 0.8}, "ground_state": {"method": "r²SCAN", "program": "dft", "energy_above_hull_meV_per_atom": 51, "magnetic_order": "antiferromagnetic", "kind_of_order_is_decided_in_this_method": false}, "notes_on_the_results": {"notes": ["Those differ slightly, which adds to the error of any difference between the runs, and can by itself fail a check.", "In the calculated order, spins are parallel out to 5.81 Å, and opposed in all of the Rh–Rh pairs at 6.74 Å and in all at 7.34 Å. The real crystal's pattern can be another.", "It is an altermagnet, of g-wave type. No translation or inversion takes one spin's atoms to the other's, but a twofold rotation does. So the two spins' bands are split, with a sign that changes across four surfaces through Γ. Of the orders that were searched, the best that isn't an altermagnet lies within 4 meV per Rh of it, which is too close to rank. That compares the best order of each sort on the structure and k-points of the search's rougher runs, and so leaves out what each gains by relaxing. The two oppose about the same shares of the near pairs of spins, so a list of orders by those shares may show them as one. An order that alternates from cell to cell is no altermagnet. For each of the 5 distinct ways to double the cell, the one that is most like this order was also run, with no atom moved from this order's own relaxed structure. The lowest of those, which alternates across the (110) planes, lies within 4 meV per Rh of it, which is too close to rank. The energy that is given for the best other order counts the lowest of the doubled cells too.", "The splittings leave out spin–orbit coupling, and are between each band and the same band of the other spin at its k-point. A mean splitting is over a mesh of 251 k-points that is skewed to keep off the planes where symmetry allows no splitting. The largest splitting found in the top 1 eV of the filled states is 0.15 eV, between −0.11 and +0.03 eV from the Fermi level, at a point near k = (0.36, 0.11, 0.07). Bands are paired in order of energy, which understates a splitting where they cross. By its symmetry, a current is unpolarised in every direction. Here k is in the reciprocal axes of the conventional cell.", "The remaining notes are on the crystal's structure and ground state.", "The magnetic order is undecided, since the lowest states are too close to rank with confidence."]}, "run_times": {"this_property": ["r²SCAN single point with band energies (20 atoms, 324 k-points, bands at 125 k-points, spin-polarised): 82 s on 16 vCPUs (Intel Xeon).", "r²SCAN single point, 3 runs (spin-polarised): from 25 s (20 atoms, 160 k-points) to 1.9 min (40 atoms, 80 k-points) on 16 vCPUs (Intel Xeon), summing to 4.1 min.", "r²SCAN single point, 6 runs (40 atoms, 80 k-points, spin-polarised): 1.7 to 7.2 min each on 16 vCPUs (Intel Xeon), summing to 24 min.", "Together these used 7.8 vCPU-hours."]}}